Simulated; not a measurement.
{"formula": "MgRhSn", "space_group": "P4/nmm", "property": "optical response and colour of a metal", "method": {"name": "r²SCAN", "program": "dft", "known_error": "In our tests on 21 metals, its reflectance near 633 nm missed the measured one by 4 percentage points in the median, but by 19 to 28 in copper, TiN and AuAl₂, and in an earlier test by 38 in VN."}, "notes": ["The spectrum is that of independent particles, without local fields or spin–orbit coupling. The free electrons' damping isn't calculated, but taken as 0.1 eV. The transitions between bands are smeared by 0.1 eV, and their lifetimes, which would smooth peaks and dips, are left out.", "A reflectance is a flat surface's at normal incidence, and the colour is that of its mirror reflection in daylight. They and ε are means over polarisations. The film is free-standing and has that mean ε, and the sunlight is AM1.5G. The sphere is far smaller than the wavelength, and a value for a range is a mean over photon energy.", "The lowest plasmon is taken as the first energy at which ε₁ rises through zero with an ε₂ under 2, or under 5 if that zero is sharp. The strongest peak of energy loss can lie far higher. Over 8 eV ε₁ often grazes zero, so the plasmon can be many eV wide, and another zero could have counted. Its energy hasn't been tested against measurement."], "structure": {"origin_choice": 2, "cell": {"a": 4.29, "c": 6.351}, "sites": [["Mg", "2c", 0.25, 0.25, 0.275], ["Rh", "2a", 0.75, 0.25, 0], ["Sn", "2c", 0.25, 0.25, 0.7419]], "relaxed_in": "r²SCAN", "starting_structure": "a calculated one from the Alexandria database"}, "values": {"unscreened_plasma_energy_of_free_electrons_eV": 4.6, "least_unscreened_plasma_energy_over_polarisations_eV": 4.45, "polarisation_of_plasmon_and_onset": "none, as they are those of the mean ε", "lowest_plasmon_eV": 14.61, "interband_onset_eV": null, "reflectance_percent": {"450 nm": 43, "550 nm": 53, "633 nm": 54, "650 nm": 54}, "permittivity_at_633_nm": {"ε1": -0.32, "ε2": 18}, "interband_ε2": {"0.5 eV": 28, "0.75 eV": 19, "1 eV": 21, "1.25 eV": 21, "1.5 eV": 19, "2 eV": 18, "3 eV": 7.4, "5 eV": 6.7}, "plasmonic_quality_−ε1/ε2_at_633_nm": 0.02, "colour_CIELAB": {"L*": 78, "a*": -4, "b*": 9, "C*": 10}, "sunlight_absorbed_by_an_opaque_piece_percent": 45, "daylight_through_a_10_nm_film_percent": 28, "width_of_hyperbolic_range_eV": 0.0, "absorption_of_a_small_sphere_in_water_um2_per_um3": {"400 to 700 nm": 22, "700 to 1350 nm": 6.6}, "mean_interband_ε2_from_800_to_2500_nm": 21}, "ground_state": {"method": "r²SCAN", "program": "dft", "energy_above_hull_meV_per_atom": 10, "magnetic_order": "none"}, "notes_on_the_results": {"notes": ["The free electrons' plasma energy is 4.60 eV (4.7 across c and 4.5 along c). The mean ε₁ first rises through zero at 2.99 eV, but with an ε₂ of 7.5 that is too damped to count as a plasmon. The lowest zero that is sharp, or has little loss, is the plasmon at 14.61 eV.", "Up to 8 eV, the mean ε₂ of the transitions between bands has a local peak of 14 at 4.0 eV. It is already over 1 at 0.3 eV, the lowest energy that is looked at, so no onset is given. A clear window, in which it stays under 1 just above the plasmon, is looked for only where the plasmon lies under 5 eV.", "At 633 nm, by axis, ε is 1.7 + 22i across c and −4.4 + 9.6i along c.", "Between 0.5 and 5 eV, a small sphere of it in water absorbs with its most prominent peak at 3.00 eV, where its cross-section for each volume is 32 μm² per μm³ and ε is −1.6 + 8.3i for the polarisation that absorbs most. By 5 eV that cross-section has risen further, to 78. The sphere's plasmon needs ε₁ near −3.5 and a small ε₂.", "From 1.14 eV to 2.03 eV, ε₁ is negative for one polarisation and positive for another, and that is the widest of several such stretches. But to count as hyperbolic it has to be larger in size than ε₂ in both, and no such range is 0.05 eV wide. Within that stretch it comes nearest at 1.60 eV, where ε is 4.3 + 20i across c and −10 + 16i along c."]}, "run_times": {"this_property": ["r²SCAN single point with independent-particle optics (6 atoms, 490 k-points, 245-point k-mesh for the optics, 87 bands, k·p interpolation between the k-points): 38 s on 4 vCPUs (AMD EPYC)."]}}